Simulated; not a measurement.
{"property": "migration barrier of a dopant or an impurity", "host": "NiSi", "host_structure": "orthorhombic", "guest": "Ti", "defect": "Ti on a site of Ni, paired with a vacancy of Ni", "definition": "The highest point of the lowest path that was found on which the guest can travel without end in at least one direction, counted from the defect's lowest form (a form is a relaxed local minimum). As for diffusion in equilibrium, the path needn't pass through that form, though a guest that starts there has to get out of it first. Only paths on which the vacancy stays within 4.3 Å of the guest's site count, so the path has any way that the vacancy needs round the guest as well as their exchange. At most one host atom may be on a site of another element, and it has to stay near the guest. It leaves out the energy to form the vacancy.", "method": "Plane-wave PAW DFT in our DFT code, on the host's r²SCAN lattice, with the supercell fixed and all atoms free. Forms were relaxed from many starts and joined by climbing-image elastic bands, in r²SCAN at 420 eV, in 96 sites with 2×2×2 k-points. In all it took 49 relaxations and 71 bands in r²SCAN. r²SCAN's barrier is from single points on the deciding structures, at 520 eV with 4×4×4 k-points. It has no spin polarisation. There is no zero-point, thermal, spin–orbit or added dispersion term.", "known_errors": "r²SCAN missed 10 measured activation energies of solutes in Cu and Al by 0.23 eV on average (at worst 0.56 too low). No other host was checked. The search can miss a lower form or path. A second one, with other random starts and twice the effort, moved 3 of 97 barriers by over 0.1 eV. VASP, on the same structures, came within 0.02 eV of 18 r²SCAN barriers of closed-shell defects in hosts with a gap, on average, and 0.11 at worst.", "doubts": ["Some of these results are doubtful; see the notes after them."], "migration_barrier_eV": {"r2SCAN": 2.15}, "r2SCAN_barrier_is_for_travel": "along [0 1 0]", "highest_hop_in_which_the_guest_moves": {"top_over_the_lowest_form_eV": {"r2SCAN": 0.88}, "top_over_its_own_lower_end_in_r2SCAN_as_relaxed_eV": 0.71}, "directions": {"about": "These are r²SCAN's as relaxed, and those by extent count from form A. Directions and planes are in the conventional cell, and stand for their equivalents, which together may span more dimensions than one path does. All but the lowest had a lighter search, and so are upper bounds.", "r2SCAN_barriers_by_extent_of_travel_eV": {"along [0 1 0]": 2.15, "in all three dimensions": 2.68}}, "path": {"about": "Structures and energies here are r²SCAN's as relaxed, before the final single points, and energies count from form A. A letter stands for all of a form's copies by symmetry, and a hop may be taken either way. Up to five of the lowest forms are listed, with those on the path. Other atoms than those named may lie well off their sites.", "forms": {"A": {"r2SCAN_energy_eV": 0.0, "is": "Ti on a site of Ni, with a site of Ni empty 4.3 Å from its own. Nearest to the guest are 6 Si at 2.42 to 2.55 Å and 4 Ni at 2.53 to 2.85 Å."}, "B": {"r2SCAN_energy_eV": 0.03, "is": "Ti on a site of Ni, with a site of Ni empty 4.1 Å from its own. Nearest to the guest are 6 Si at 2.42 to 2.54 Å and 4 Ni at 2.54 to 2.83 Å."}, "C": {"r2SCAN_energy_eV": 0.07, "is": "Ti 0.3 Å from a site of Ni, with a site of Ni empty 4.2 Å from its own. Nearest to the guest are 6 Si at 2.48 to 2.59 Å and 4 Ni at 2.56 to 2.75 Å."}, "D": {"r2SCAN_energy_eV": 0.14, "is": "Ti on a site of Ni, with a site of Ni empty 3.9 Å from its own. Nearest to the guest are 6 Si at 2.43 to 2.53 Å and 4 Ni at 2.55 to 2.76 Å."}, "E": {"r2SCAN_energy_eV": 0.15, "is": "Ti on a site of Ni, with a site of Ni empty 4.1 Å from its own. Nearest to the guest are 6 Si at 2.42 to 2.56 Å and 4 Ni at 2.53 to 2.82 Å."}, "F": {"r2SCAN_energy_eV": 0.16, "is": "Ti on a site of Ni, with a site of Ni empty 2.7 Å from its own. Nearest to the guest are 6 Si at 2.44 to 2.56 Å and 3 Ni at 2.60 to 2.82 Å."}, "G": {"r2SCAN_energy_eV": 1.67, "is": "Ti 0.4 Å from a site of Ni, with a site of Ni empty 2.7 Å from its own. Nearest to the guest are 7 Si at 2.45 to 2.73 Å and 3 Ni at 2.74 to 2.90 Å."}}, "hops": [{"hop": 1, "between": ["F", "B"], "largest_moves": "Ni by 2.7 Å", "r2SCAN_energies_along_it_eV": [0.16, 0.35, 1.01, 1.83, 2.15, 2.13, 2.09, 1.57, 0.83, 0.18, 0.03]}, {"hop": 2, "between": ["F", "G"], "largest_moves": "Ni by 2.1 Å", "r2SCAN_energies_along_it_eV": [0.16, 0.32, 0.79, 1.4, 1.93, 2.15, 1.96, 1.78, 1.67], "is_the_highest": true}, {"hop": 3, "between": ["F", "F"], "largest_moves": "Ti by 2.2 Å", "r2SCAN_energies_along_it_eV": [0.16, 0.28, 0.61, 0.87, 0.63, 0.27, 0.16]}], "a_sequence_of_hops_that_repeats": [1, 2, 2, 3, 1], "at_the_highest_saddle": "Nearest to the guest are 6 Si at 2.45 to 2.63 Å, 3 Ni at 2.69 to 2.89 Å and 1 Si at 2.96 Å.", "r2SCAN_top_of_the_lowest_path_found_that_passes_through_A_as_relaxed_eV": 2.62}, "r2SCAN_as_relaxed_by_sites_in_the_supercell_eV": {"96": 2.15}, "structures": {"about": "The cells are the host's r²SCAN ones. The atoms are those within 4.5 Å of the guest, in Å from it, as r²SCAN relaxed them. The saddle needn't lie beside the lowest form.", "space_group": "Pnma (62)", "conventional_cell_ang": [[5.101, 0.0, 0.0], [0.0, 3.352, 0.0], [0.0, 0.0, 5.566]], "supercell_ang": [[0.0, 0.0, -11.131], [0.0, -10.057, -5.566], [-10.202, 0.0, -5.566]], "lowest_form": ["Ti 0.00 0.00 0.00", "Si -1.95 0.12 -1.43", "Si -1.13 -1.54 1.57", "Si 1.56 1.90 -0.39", "Ni 2.39 0.01 0.83", "Si 1.62 -1.93 -0.33", "Si 0.69 0.09 2.45", "Si -1.10 1.72 1.54", "Ni -0.22 -1.68 -1.93", "Ni -0.23 1.85 -1.94", "Ni -2.72 0.10 0.83", "Si 0.71 0.09 -3.08", "Ni -0.18 -3.16 0.25", "Ni -0.15 3.36 0.25", "Si 3.25 0.11 -1.35", "Ni 2.32 -1.59 -2.59", "Ni 2.32 1.83 -2.59", "Si -1.87 -3.24 -1.30", "Si -3.69 -1.59 -0.40", "Ni -0.23 -1.61 3.74", "Si 0.83 -3.25 2.37", "Ni 2.31 -1.53 3.03", "Si -3.67 1.80 -0.39", "Si -1.83 3.46 -1.29", "Ni -0.24 1.80 3.73", "Ni -2.83 -1.60 -2.62", "Ni 2.30 1.76 3.02", "Ni -2.82 1.83 -2.61", "Si 0.72 3.47 2.46", "Ni -2.72 -3.24 0.90", "Ni 2.42 3.51 0.94", "Ni -2.80 -1.57 3.03", "Ni -2.70 3.44 0.91", "Ni -2.78 1.78 3.02"], "highest_saddle": ["Ti 0.00 0.00 0.00", "Si 1.67 -1.78 -0.12", "Si 1.60 1.89 -0.27", "Si -2.22 0.11 -1.15", "Si -1.04 -1.54 1.71", "Si -1.04 1.69 1.66", "Si 0.75 0.09 2.52", "Ni 2.49 0.11 1.03", "Ni -0.70 -0.50 -2.56", "Ni -2.70 0.07 1.05", "Si 1.15 0.47 -2.68", "Ni -0.08 -3.19 0.48", "Ni -0.09 3.34 0.42", "Si 3.35 0.16 -1.16", "Ni 2.36 -1.56 -2.34", "Si -1.71 -3.17 -1.11", "Si -1.71 3.37 -1.16", "Si -3.65 -1.67 -0.19", "Ni 2.59 2.05 -2.39", "Si -3.65 1.83 -0.17", "Ni -2.83 -1.69 -2.42", "Ni -2.86 1.85 -2.39", "Si -1.00 1.76 -3.65", "Ni -0.17 -1.56 3.92", "Ni -0.18 1.75 3.88", "Ni 2.35 -1.60 3.21", "Si 0.67 -3.05 -2.97", "Si 0.78 -3.31 2.68", "Ni -2.63 -3.26 1.11", "Ni 2.35 1.77 3.19", "Ni 2.48 -3.42 1.16", "Ni 2.47 3.48 1.15", "Si 0.75 3.47 2.65", "Ni -2.61 3.45 1.08", "Ni -2.71 -1.57 3.22"]}, "notes_on_the_results": {"doubts": ["The lowest form has the vacancy as far from the guest as the definition allows, so they may repel, and be kept together only by the definition. r²SCAN's barrier counts from a separation of 4.3 Å, and leaves out any work to bring the vacancy there."]}, "warnings_in_any_run_including_those_set_aside": {"cutoff_below_recommended": "The cutoff of 420 eV is below the recommended 500 eV.", "neb_electronic_states": "The barrier may be based on energies from two different electronic states.", "neb_end_point": "The last end point is at least 0.966 eV higher than another geometry on the same side of the energy maximum, so the barrier from this end point is underestimated."}, "run_times": ["a stretch of the search, which is many r²SCAN relaxations and elastic bands, in our DFT code, 7 runs (95 atoms): 540 to 6,391 s each on 16 vCPUs (AMD EPYC).", "r²SCAN single point, at the higher cutoff and on the finer mesh, in our DFT code, 7 runs (95 atoms): 134 to 225 s each on 16 vCPUs (AMD EPYC)."]}